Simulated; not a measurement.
{"formula": "BaCrO4", "space_group": "Pnma", "property": "the thermal expansion, the Grüneisen parameter, and the volume and bulk modulus when warm", "method": {"name": "quasi-harmonic phonons, starting from the crystal as relaxed in r²SCAN", "program": "The DFT code; the learned potential PET-OMAD; the learned potential PET-MAD; the learned potential PET-OMat", "settings": {"functional": "r2SCAN", "axes": false}, "run_in": "r²SCAN", "in_general": "Phonons at a few wavevectors are calculated with the crystal pulled and pushed, after relaxing it in the chosen functional. Grüneisen's relation gives the expansion, at the volume of 0 K. Further anharmonicity and magnetic disorder are left out. For 50 simple crystals at 300 K, PBEsol and r²SCAN were typically 5–10% off measurement, and one time in ten a quarter off (Adachi, 2009; Corruccini and Gniewek, 1961; others). The DFT code gives the forces and stresses. Our own scripts take the compliance and the phonons by finite differences, and sum over the modes. Learned potentials, on structures that they relaxed, usually guide the choice of wavevectors and swelling.", "caveats": ["Here the full approximation takes each frequency as a straight line in the strain. In our test on seven cubic crystals, a fifth to a third of its rise over the first-order value came from that simplification."]}, "caution": "Some of these results are doubtful; see the notes after them.", "structure": {"cell": {"a": 9.102, "b": 5.534, "c": 7.337}, "sites": [["Ba", "4c", 0.1836, 0.25, 0.1556], ["Cr", "4c", 0.058, 0.25, 0.6939], ["O", "4c", 0.1822, 0.25, 0.5334], ["O", "4c", 0.3907, 0.25, 0.8856], ["O", "8d", 0.0816, 0.0091, 0.8222]], "relaxed_in": "r²SCAN", "starting_structure": "a calculated one from the Materials Project"}, "values": {"mean_linear_thermal_expansion_at_300_K_by_r²SCAN_in_10⁻⁶/K": null, "mean_linear_thermal_expansion_from_300_to_1000_K_by_r²SCAN_in_10⁻⁶/K": null, "mean_Grüneisen_parameter_at_300_K_by_r²SCAN": null, "thermal_pressure_coefficient_at_300_K_by_r²SCAN_in_MPa/K": null, "Reuss_bulk_modulus_at_300_K_by_r²SCAN_in_GPa": null, "heat_capacity_at_constant_pressure_at_300_K_by_r²SCAN_in_J/(K·mol_of_atoms)": null, "volume_at_300_K_with_vibrations_by_r²SCAN_in_Å³_per_atom": null, "mean_linear_thermal_expansion_at_300_K_in_the_full_quasi-harmonic_approximation_by_r²SCAN_in_10⁻⁶/K": null, "share_of_the_positive_part_of_the_expansion_at_300_K_that_modes_with_a_negative_Grüneisen_parameter_cancel_by_r²SCAN_in_%": null}, "notes_on_the_results": {"notes": ["Thermal expansion, quasi-harmonic to first order, in the DFT code with r²SCAN. The expansion isn't settled, since some modes change so steeply with strain that the approximation fails by 300 K, as it does near a soft mode or in a very anharmonic crystal. The mode most at fault lies at 39 cm⁻¹, with 56% of its kinetic energy on Ba, and has a Grüneisen parameter of 11.2. Taken at face value it gives a mean linear coefficient of 26.1 × 10⁻⁶/K. The numbers that follow may be far off, and aren't counted as results. The phonons are frozen waves at 2 special wavevectors, in supercells of up to 48 atoms, with the crystal pulled and pushed by up to 0.8%. The wavevectors were chosen by the learned potential PET-MAD, which gives 24.1 × 10⁻⁶/K for the mean coefficient, on a structure that the potential relaxed and DFT didn't.", "At 300 K the mean linear coefficient is 26.1 × 10⁻⁶/K. The mean coefficient is 21.5 at 100 K, 25.0 at 200 K, 26.6 at 400 K, 26.9 at 500 K and 27.2 at 700 K. By 1000 K its mean length has changed by over 1.7%, beyond which this first-order theory isn't trusted. At face value, and if the crystal stays solid, it gives 27.4 at 1000 K, 27.5 at 1300 K and an average of 27.1 from 300 to 1000 K, which isn't counted as a result. The modes and the stiffness are kept as at 0 K, so a real crystal's coefficient usually rises further when hot.", "At 300 K the coefficient is the mean Grüneisen parameter, 2.04, times the heat capacity, 1.99 J/(K cm³), over three times the bulk modulus, 52.1 GPa by Reuss's bound, all at the volume that zero-point motion gives at 0 K. The first two multiply to the thermal pressure coefficient, by which the pressure rises at fixed volume: 4.07 MPa/K. The full quasi-harmonic approximation, which lets the crystal soften as it swells, gives 39.2 × 10⁻⁶/K, which differs by over 15%, and so isn't counted as a result. In our test on alkali halides it was, in PBEsol, 30 to 60% above measurement, and in r²SCAN 10 to 25%, while the first-order value was within 10% in both. Here the full approximation takes each frequency as a straight line in the strain. In our test on seven cubic crystals, a fifth to a third of its rise over the first-order value came from that simplification.", "The lowest third of the modes, at 83 cm⁻¹ on average and with 45% of their kinetic energy on Ba, have a Grüneisen parameter of 3.33, and add 18.7 × 10⁻⁶/K to the mean coefficient. For the middle third (268 cm⁻¹, 83% on O) those are 1.38 and 6.8, and for the highest (761 cm⁻¹, 77% on O) 0.28 and 0.6. Each parameter may be off by 0.4 or more. No mode at these wavevectors has a negative Grüneisen parameter.", "Zero-point motion changes the static crystal's volume by +0.80%, and warming to 300 K by a further +1.89%, which makes 15.81 Å³ per atom. That takes the bulk modulus from the static crystal's 54.1 GPa to 47.3. The heat capacity at 300 K is 18.6 J/(K·mol of atoms) at constant volume, and 19.5 at constant pressure.", "The calculated modes' frequencies follow, in cm⁻¹ at the volume of 0 K, with each one's Grüneisen parameter under an even pressure in brackets. At q = (0, 0, 1/2), which stands for 50.0% of the zone: 2 × 18 (7.26), 2 × 35 (9.64), 2 × 39 (11), 2 × 48 (1.02), 2 × 74 (1.66), 2 × 78 (2.11), 2 × 93 (2.59), 2 × 105 (3.08), 2 × 110 (2.28), 2 × 115 (1.86), 2 × 121 (2.54), 2 × 124 (2.86), 2 × 135 (2.17), 2 × 138 (2.41), 2 × 152 (1.57), 2 × 158 (2.33), 2 × 183 (2.04), 2 × 187 (2.15), 2 × 349 (0.05), 2 × 361 (0.37), 2 × 366 (0.28), 2 × 378 (0.33), 2 × 393 (0.16), 2 × 403 (0.48), 2 × 411 (0.16), 2 × 417 (0.38), 2 × 429 (0.42), 2 × 429 (0.37), 2 × 889 (0.30), 2 × 905 (0.31), 2 × 911 (0.31), 2 × 917 (0.30), 2 × 930 (0.19), 2 × 935 (0.18), 2 × 979 (0.21), 2 × 984 (0.20). At q = (0, 1/2, 1/2), which stands for 50.0% of the zone: 2 × 34 (7.37), 2 × 41 (0.77), 2 × 61 (2.79), 2 × 69 (3.18), 2 × 83 (1.67), 2 × 85 (2.50), 2 × 88 (2.31), 2 × 90 (2.75), 2 × 109 (1.81), 2 × 115 (2.51), 2 × 130 (1.79), 2 × 144 (1.87), 2 × 148 (2.20), 2 × 156 (2.58), 2 × 158 (2.45), 2 × 165 (2.62), 2 × 178 (2.78), 2 × 185 (2.44), 2 × 346 (0.03), 2 × 354 (0.25), 2 × 366 (0.39), 2 × 385 (0.41), 2 × 386 (0.25), 2 × 400 (0.18), 2 × 407 (0.17), 2 × 411 (0.18), 2 × 422 (0.37), 2 × 431 (0.37), 2 × 898 (0.33), 2 × 903 (0.33), 2 × 919 (0.23), 2 × 922 (0.29), 2 × 929 (0.18), 2 × 949 (0.21), 2 × 960 (0.19), 2 × 976 (0.24). Here q is in the reciprocal axes of the conventional cell.", "In DFT the crystal is stable at the wavevectors that were calculated, near the volume that zero-point motion gives it. It is stable throughout the zone in the learned potential PET-MAD, on a structure that the potential relaxed and DFT didn't. But in the learned potentials PET-OMAD and PET-OMat, which relax the structure in place of DFT, the crystal has imaginary modes of 41i and 49i cm⁻¹ at rest or under a slight strain. None of the distortions that DFT tried, frozen in with nothing relaxed, lowers its energy noticeably. If it has a very soft mode after all, DFT's wavevectors miss what that adds. Left out are defects, melting and other changes of phase, and any anharmonicity beyond the modes' shift with strain."], "on_the_method": {"caveats": ["The full quasi-harmonic approximation, which lets the crystal soften as it swells and here, as a simplification, takes each frequency as a straight line in the strain, gives 39.2 × 10⁻⁶/K, which differs by over 15%, and so isn't counted as a result. In our test on alkali halides it was, in PBEsol, 30 to 60% above measurement, and in r²SCAN 10 to 25%, while the first-order value was within 10% in both."]}}, "run_times": {"this_calculation": ["The learned potential PET-OMAD, relaxation, and quasi-harmonic phonons in supercells (24-atom unit cell): 2.5 min on 4 vCPUs (AMD EPYC).", "The learned potential PET-MAD, relaxation, and quasi-harmonic phonons in supercells (24-atom unit cell): 3.7 min on 4 vCPUs (AMD EPYC).", "The learned potential PET-OMat, relaxation, and quasi-harmonic phonons in supercells (24-atom unit cell): 2.7 min on 4 vCPUs (AMD EPYC).", "The learned potential PET-MAD, search for soft phonons and shears in small supercells, with nothing relaxed (24-atom unit cell, 8 irreducible q-points): 82 s on 4 vCPUs (AMD EPYC).", "The learned potential PET-OMat, search for soft phonons and shears in small supercells, with nothing relaxed (24-atom unit cell, 8 irreducible q-points): 68 s on 4 vCPUs (AMD EPYC).", "r²SCAN single point, 39 runs: from 37 s to 72 s (both of those: 48 atoms, 12 k-points) on 4 vCPUs (Intel Xeon), summing to 35 min.", "r²SCAN single point, 46 runs: from 7 s (24 atoms, 96 k-points) to 2.4 min (48 atoms, 24 k-points) on 16 vCPUs, summing to 41 min.", "Together these used 14 vCPU-hours."]}}